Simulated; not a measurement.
{"formula": "MnTa3(PO4)6", "space_group": "P1", "property": "Bader charges", "method": {"name": "r²SCAN+U (U = 1.7 eV on Mn), with Bader's analysis of the density", "program": "our DFT code", "known_error": "In our tests on over 100 crystals, our DFT code's and VASP's mean charges of an element differed by 0.01 e in the median, and by about 0.3 e at most, in perchlorates, where our DFT code's match a calculation with all the electrons."}, "notes": ["Sites are numbered by element in the order of the structure's list, and are given only where an element's atoms differ by 0.05 e or more.", "A Bader charge is not an oxidation state: in a salt it's usually smaller, and in an alloy it also counts how the atoms share the space.", "Our own script averages the atoms' charges, and gives any maximum of the density on a bond between two like atoms of a non-metal or metalloid to those atoms.", "The values leave out spin–orbit coupling.", "The remaining notes are on the crystal's structure and ground state.", "In our tests on oxides, the gap in r²SCAN with a U missed measured ones by 0.5 eV on average, and was about as often too wide as too narrow.", "r²SCAN+U can choose the wrong magnetic order, or give one to a crystal that really has none.", "With a U, an order of the d orbitals can distort a crystal far more than it really does."], "caution": "The crystal's structure or ground state is in some doubt; see the notes after the results.", "structure": {"cell": {"a": 8.564, "b": 8.609, "c": 8.881, "alpha": 90.75, "beta": 118.04, "gamma": 119.62}, "sites": [["Mn", "1a", 0, 0, 0], ["Ta", "1a", 0.4223, 0.7106, 0.1376], ["Ta", "1a", 0.4279, 0.2131, 0.6456], ["Ta", "1a", 0.994, 0.4969, 0.4938], ["P", "1a", 0.2038, 0.8223, 0.3146], ["P", "1a", 0.2055, 0.8906, 0.823], ["P", "1a", 0.4881, 0.3808, 0.311], ["P", "1a", 0.4964, 0.6107, 0.8161], ["P", "1a", 0.9292, 0.3204, 0.8211], ["P", "1a", 0.93, 0.1045, 0.308], ["O", "1a", 0.0434, 0.8916, 0.8474], ["O", "1a", 0.0459, 0.8399, 0.1591], ["O", "1a", 0.082, 0.6379, 0.3487], ["O", "1a", 0.0854, 0.7288, 0.6521], ["O", "1a", 0.1132, 0.505, 0.9817], ["O", "1a", 0.1255, 0.1358, 0.4805], ["O", "1a", 0.2848, 0.5585, 0.6462], ["O", "1a", 0.3195, 0.2066, 0.1519], ["O", "1a", 0.3431, 0.074, 0.7952], ["O", "1a", 0.3449, 0.9855, 0.4909], ["O", "1a", 0.3618, 0.8647, 0.9824], ["O", "1a", 0.3634, 0.8122, 0.2854], ["O", "1a", 0.4683, 0.5495, 0.2817], ["O", "1a", 0.4676, 0.6095, 0.9753], ["O", "1a", 0.4936, 0.3529, 0.4842], ["O", "1a", 0.5118, 0.442, 0.7907], ["O", "1a", 0.6803, 0.7925, 0.8424], ["O", "1a", 0.7101, 0.4461, 0.3486], ["O", "1a", 0.7178, 0.2771, 0.7951], ["O", "1a", 0.7289, 0.9186, 0.2735], ["O", "1a", 0.9054, 0.2644, 0.3435], ["O", "1a", 0.919, 0.3635, 0.6497], ["O", "1a", 0.9517, 0.1085, 0.1485], ["O", "1a", 0.9535, 0.1617, 0.8423]], "relaxed_in": "r²SCAN+U (U = 1.7 eV on Mn)", "starting_structure": "a guess, made by putting other elements into another crystal's structure, and relaxing or resizing it with learned potentials"}, "values": {"mean_charges_e": {"Mn": 2.04, "Ta": 3.18, "P": 3.92, "O": -1.46}, "charges_of_unlike_sites_e": {"O1": -1.45, "O2": -1.51, "O3": -1.44, "O4": -1.47, "O5": -1.46, "O6": -1.48, "O7": -1.46, "O8": -1.51, "O9": -1.44, "O10": -1.46, "O11": -1.47, "O12": -1.44, "O13": -1.44, "O14": -1.45, "O15": -1.47, "O16": -1.43, "O17": -1.5, "O18": -1.44, "O19": -1.43, "O20": -1.45, "O21": -1.45, "O22": -1.46, "O23": -1.46, "O24": -1.5}, "mean_basin_volumes_Å3": {"Mn": 7.5, "Ta": 8.9, "P": 2.8, "O": 16.3}}, "ground_state": {"method": "r²SCAN+U", "program": "our DFT code", "energy_above_hull_meV_per_atom": 0, "magnetic_order": "ferromagnetic", "kind_of_order_is_decided_in_this_method": false}, "notes_on_the_results": {"notes": ["The basins leave out 7% of the cell, where the density is under 0.001 electrons per bohr³.", "The remaining notes are on the crystal's structure and ground state.", "The crystal's relaxation began in space group R3 with 34 atoms in the primitive cell, and didn't keep that symmetry.", "The magnetic order is undecided, since the lowest states are too close to rank with confidence. The spins lie 8.6 Å or more apart and hardly couple, so they would be paramagnetic at all but the lowest temperatures.", "The gap depends on the order: in r²SCAN+U and on the same k-points, another state, with opposed spins and no net moment, has a gap that is 0.08 eV wider."]}, "run_times": {"this_property": ["Our DFT code, r²SCAN+U single point with Bader charges (34 atoms, 120 k-points, spin-polarised): 3.5 min on 16 vCPUs (AMD EPYC)."]}}